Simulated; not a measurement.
{"formula": "Mg2Zn2Ga", "space_group": "Immm", "property": "optical response and colour of a metal", "method": {"name": "r²SCAN", "program": "dft", "known_error": "In our tests on 21 metals, its reflectance near 633 nm missed the measured one by 4 percentage points in the median, but by 19 to 28 in copper, TiN and AuAl₂, and in an earlier test by 38 in VN."}, "notes": ["The spectrum is that of independent particles, without local fields or spin–orbit coupling. The free electrons' damping isn't calculated, but taken as 0.1 eV. The transitions between bands are smeared by 0.1 eV, and their lifetimes, which would smooth peaks and dips, are left out.", "A reflectance is a flat surface's at normal incidence, and the colour is that of its mirror reflection in daylight. They and ε are means over polarisations. The film is free-standing and has that mean ε, and the sunlight is AM1.5G. The sphere is far smaller than the wavelength, and a value for a range is a mean over photon energy. The dip is the lowest clear local minimum from 390 to 750 nm, and its place is only rough.", "The lowest plasmon is taken as the first energy at which ε₁ rises through zero with an ε₂ under 2, or under 5 if that zero is sharp. The strongest peak of energy loss can lie far higher. Over 8 eV ε₁ often grazes zero, so the plasmon can be many eV wide, and another zero could have counted. Its energy hasn't been tested against measurement."], "values": {"unscreened_plasma_energy_of_free_electrons_eV": 6.67, "least_unscreened_plasma_energy_over_polarisations_eV": 6.59, "polarisation_of_plasmon_and_onset": "none, as they are those of the mean ε", "lowest_plasmon_eV": 12.57, "interband_onset_eV": null, "reflectance_percent": {"450 nm": 74, "550 nm": 69, "633 nm": 74, "650 nm": 73}, "permittivity_at_633_nm": {"ε1": -24, "ε2": 42}, "dip_in_reflectance": {"wavelength_nm": 550, "reflectance_percent": 69}, "interband_ε2": {"0.5 eV": 31, "0.75 eV": 31, "1 eV": 56, "1.25 eV": 32, "1.5 eV": 36, "2 eV": 37, "3 eV": 13, "5 eV": 2.4}, "plasmonic_quality_−ε1/ε2_at_633_nm": 0.57, "colour_CIELAB": {"L*": 88, "a*": 3, "b*": -2, "C*": 3}, "sunlight_absorbed_by_an_opaque_piece_percent": 27, "daylight_through_a_10_nm_film_percent": 12, "width_of_hyperbolic_range_eV": 0.0, "absorption_of_a_small_sphere_in_water_um2_per_um3": {"400 to 700 nm": 8.5, "700 to 1350 nm": 3.3}, "mean_interband_ε2_from_800_to_2500_nm": 38}, "structure": {"cell": {"a": 4.176, "b": 5.11, "c": 8.387}, "sites": [["Mg", "4i", 0, 0, 0.3024], ["Zn", "4g", 0, 0.2645, 0], ["Ga", "2b", 0, 0.5, 0.5]], "relaxed_in": "r²SCAN", "starting_structure": "a calculated one from the Alexandria database"}, "ground_state": {"method": "r²SCAN", "program": "dft", "energy_above_hull_meV_per_atom": 63, "magnetic_order": "none"}, "notes_on_the_results": {"notes": ["The free electrons' plasma energy is 6.67 eV (6.8 along a, 6.6 along b and 6.6 along c). The mean ε₁ first rises through zero at 1.43 eV, but with an ε₂ of 33 that is too damped to count as a plasmon. The lowest zero that is sharp, or has little loss, is the plasmon at 12.57 eV.", "Up to 8 eV, the mean ε₂ of the transitions between bands has local peaks of 56 at 1.0 eV and 51 at 1.8 eV. It is already over 1 at 0.3 eV, the lowest energy that is looked at, so no onset is given. A clear window, in which it stays under 1 just above the plasmon, is looked for only where the plasmon lies under 5 eV.", "At 633 nm, by axis, ε is −24 + 39i along a, −35 + 64i along b and −12 + 23i along c. Depending on the polarisation, it reflects 75% along a, 79% along b and 68% along c, a contrast of 11 points.", "The absorption of a small sphere of it in water has no strong, clear peak between 0.5 and 5 eV, but rises to 84 μm² per μm³ by 5 eV. The sphere's plasmon needs ε₁ near −3.5 and a small ε₂.", "From 1.28 eV to 1.74 eV, ε₁ is negative for one polarisation and positive for another. But to count as hyperbolic it has to be larger in size than ε₂ in both, and no such range is 0.05 eV wide. Within that stretch it comes nearest at 1.44 eV, where ε is 1.8 + 35i along a, 20 + 44i along b and −20 + 21i along c."]}, "run_times": {"this_property": ["r²SCAN single point with independent-particle optics (5 atoms, 784 k-points, 392-point k-mesh for the optics, 57 bands, k·p interpolation between the k-points): 40 s on 4 vCPUs (AMD EPYC)."]}}